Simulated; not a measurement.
{"formula": "Cs6TiS4", "space_group": "P6_3mc", "property": "effective masses", "method": {"name": "r²SCAN+rVV10 without spin–orbit coupling or phonons, as the bare bands' conductivity masses, averaged over each edge's carriers at 300 K", "program": "The DFT code and BoltzTraP2 26.3.1"}, "notes": ["A carrier's mass is the harmonic mean over directions.", "The distance to the next band is the least at one k-point, among the states within 0.1 eV of the edge.", "The masses are averaged over magnetic domains.", "The moments are held in their order, which a real crystal may have lost at 300 K. Another order, even of nearly the same energy, can halve or double a heavy mass.", "The remaining notes are on the crystal's structure and ground state.", "r²SCAN+rVV10 can choose the wrong magnetic order, or give one to a crystal that really has none."], "caution": "Some of these results are doubtful; see the notes after them.", "structure": {"cell": {"a": 10.766, "c": 8.303}, "sites": [["Cs", "6c", 0.1369, 0.8631, 0], ["Cs", "6c", 0.4671, 0.5329, 0.3064], ["Ti", "2b", "1/3", "2/3", 0.7069], ["S", "2b", "1/3", "2/3", 0.9936], ["S", "6c", 0.2127, 0.7873, 0.6125]], "relaxed_in": "r²SCAN+rVV10", "starting_structure": "a calculated one from the Alexandria database"}, "values": {"electron_mass_mₑ": 4.0, "electron_masses_by_direction_mₑ": {"in the ab plane": 5.5, "along c": 2.5}, "electron_density_of_states_mass_mₑ": 5.5, "effective_density_of_conduction_states_at_300_K_per_cm3": 3.2e+20, "conduction_bottom_at": "L", "distance_to_the_next_conduction_band_of_its_spin_eV": 0.02, "hole_mass_mₑ": 6.3, "hole_masses_by_direction_mₑ": {"in the ab plane": 4.9, "along c": 14}, "hole_density_of_states_mass_mₑ": 4.0, "effective_density_of_valence_states_at_300_K_per_cm3": 2e+20, "valence_top_at": "L", "distance_to_the_next_valence_band_of_its_spin_eV": 0.12}, "ground_state": {"method": "r²SCAN+rVV10", "program": "dft", "energy_above_hull_meV_per_atom": 32, "magnetic_order": "antiferromagnetic"}, "notes_on_the_results": {"notes": ["HSE06 puts a band edge in another valley, so the masses may differ from these.", "The gap of these bands, 0.30 eV, is well under HSE06's, 0.74, but HSE06 can overstate the gaps of such compounds, so either may be the nearer.", "The real crystal may be a metal, without these band edges.", "The remaining notes are on the crystal's structure and ground state.", "A distortion to a lower symmetry strains the crystal by up to 0.4% and shifts atoms by up to 0.07 Å, which is averaged out in the structure that is given.", "Calculated moments can open a gap as narrow as this crystal's in one that is really a metal, as r²SCAN's do in TaSe₂, though a real gap may also be wider."], "on_the_method": {"known_error": "We have no test on magnets or on bands as narrow as its electrons' and holes', whose masses depend strongly on the functional, and whose real carriers often hop as small polarons."}}, "run_times": {"this_property": ["r²SCAN+rVV10 single point with band energies, 5 runs (22 atoms, 48 k-points, spin-polarised): from 30 s (bands at 23 k-points) to 10 min (bands at 256 k-points) on 16 vCPUs, summing to 18 min.", "BoltzTraP2, band interpolation and Boltzmann transport (22 atoms, 12 bands, 420 irreducible k-points): 4 s on 4 vCPUs (Intel Xeon).", "Together these used 4.8 vCPU-hours."]}}